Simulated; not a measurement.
{"material": "LaB₆ on c-BN(110)", "family": "contacts to nitride semiconductors", "design": {"semiconductor": "c-BN", "face": "(110)", "contact": "LaB6"}, "name": "LaB₆ on c-BN(110)", "semiconductor": "c-BN", "semiconductor_face": "(110)", "contact": "LaB6", "contact_structure": "relaxed from COD 2104747", "contact_space_group": "Pm-3m", "spin": "none, so any magnetic order is left out", "terminating_element": null, "segregated_element": null, "method": "Periodic cells of alternating semiconductor and contact, each with two interfaces and its own orientation of the contact, which takes the strain. The learned potential PET-MAD chose each cell's endings and arrangement. Our DFT code then relaxed all but the semiconductor's middle in r²SCAN (PAW, 480 eV). A barrier joins r²SCAN's Fermi level to the bulk's HSE06 band edges through the electrostatic potential in that middle, with spin–orbit coupling in the valence edge. It and the interface energy are means of the cell's two interfaces. The interface energy is against the bulk semiconductor and the strained contact, whose strain energy is the learned potential's, at the chemical potentials given, which are in the middle of any range that is left free, and against the pure element for any added atoms. That with no reservoir has each cell at the potentials that favour it least, of those that the two crystals allow. A relaxation has settled once its forces are under 0.12 eV/Å and the next step promises under 0.03 eV, or once they are under 0.35 eV/Å and two steps have gained under 0.03 eV.", "check_against_measurements": {"summary": "This method failed its comparison with measurements on such contacts. Against published electron barriers of 13 contacts on GaN and AlN, it was 1.16 eV off (root mean square), though studies of n-type and p-type layers differ by more than that among themselves. Within one study, the difference between two contacts was 1.00 eV off, which is worse than the 0.42 eV of predicting none. AlGaN₂, BN, most compounds and interface energies are unchecked. That comparison came before the search was made to favour stoichiometric faces, and a rerun of most of its cases was still worse than predicting none. The calculated gaps of GaN and AlN are 3.15 and 5.61 eV, against a measured 3.43 (Liu et al., MRS Proceedings) and 6.02 (Physical Review B 82, 075208, 2010). So these values are this method's, and aren't known to be a real contact's.", "properties": {}}, "notes": ["every interface is clean and at 0 K; the search lets the outer 3 to 4 Å of each crystal mix, which for a reactive metal can take up most or all of the contact, as that may be only 11 Å thick", "the search is short and can miss the lowest arrangement, and the barriers have no image lowering or band bending", "the k-mesh is shifted to leave out the zone's centre, so states at a band's very edge aren't sampled; a negative barrier means that the Fermi level lies in the band, and its size is rough", "VASP supplied the band edges' small steps from the k-mesh to the true extrema, and the spin–orbit shift", "in choosing the cells, any more or less N than a stoichiometric face has was priced at whichever end of the semiconductor's range of chemical potentials favours it least"], "electron_barrier_eV": 1.98, "hole_barrier_eV": 3.8, "hse06_band_gap_eV": 5.78, "interface_energy_J_per_m2": 4.05, "interface_energy_with_no_reservoir_J_per_m2": 4.43, "values_are": "means over the cells", "cells_without_a_result": 0, "barrier_standard_error_eV": 0.19, "barrier_standard_error_is": "from the 0.27 eV by which such a contact's cells usually scatter", "chemical_potentials_against_the_elements_eV": {"B": -0.37, "N": -2.27, "La": -2.2}, "cells": [{"contact_face": "(100)", "contact_strains_percent": [6.6, 0.5], "area_angstrom2": 55.4, "formula": "B154La12N96", "electron_barrier_eV": 2.15, "hole_barrier_eV": 3.64, "interface_energy_J_per_m2": 4.03, "k_mesh": [6, 2, 1], "largest_force_eV_per_angstrom": 0.328, "relaxation_settled": true, "thickest_mixed_layer_angstrom": 0.0, "contact_atoms": 70, "contact_atoms_over_3.6_angstrom_from_the_semiconductors": 54, "structure_from_the_learned_potential": {"lattice_angstrom": [[2.555, 3.613, 0.0], [-10.22, 7.227, 0.0], [-0.42, 3.011, 35.78]], "species": ["B", "B", "B", "B", "B", "B", "B", "B", "B", "B", "B", "B", "B", "B", "B", "La", "La", "La", "B", "B", "N", "B", "N", "N", "N", "B", "N", "B", "N", "B", "B", "B", "N", "N", "B", "N", "N", "B", "N", "N", "B", "B", "B", "B", "B", "N", "N", "N", "N", "B", "N", "B", "N", "B", "B", "B", "B", "B", "B", "N", "N", "N", "N", "B", "B", "N", "N", "B", "B", "N", "B", "N", "B", "N", "N", "N", "B", "N", "B", "B", "N", "N", "N", "N", "N", "N", "B", "B", "B", "B", "B", "B", "N", "N", "N", "N", "N", "N", "B", "B", "B", "B", "B", "B", "N", "N", "N", "N", "N", "N", "B", "B", "B", "B", "B", "B", "N", "N", "N", "N", "N", "N", "B", "B", "B", "B", "B", "B", "N", "N", "N", "N", "N", "N", "B", "B", "B", "B", "B", "B", "N", "N", "N", "N", "N", "N", "B", "B", "B", "B", "B", "B", "B", "B", "B", "N", "N", "N", "B", "N", "N", "B", "N", "B", "B", "B", "N", "N", "B", "N", "N", "N", "B", "B", "N", "B", "B", "B", "B", "N", "N", "N", "B", "N", "B", "N", "B", "N", "B", "B", "B", "N", "N", "B", "B", "N", "N", "B", "N", "N", "B", "B", "B", "N", "B", "N", "B", "N", "N", "N", "B", "N", "B", "B", "La", "La", "La", "B", "B", "B", "B", "B", "B", "B", "B", "B", "B", "B", "B", "B", "B", "B", "B", "B", "B", "La", "La", "La", "B", "B", "B", "B", "B", "B", "B", "B", "B", "B", "B", "B", "B", "B", "B", "B", "B", "B", "La", "La", "La", "B", "B", "B"], "cartesian_positions_angstrom": [[-1.663, 5.264, -13.79], [-3.422, 4.928, -13.801], [-0.292, 4.265, -13.755], [-4.482, 3.433, -13.785], [-7.912, 5.792, -13.751], [-3.685, 6.705, -13.762], [-6.847, 7.294, -13.746], [-5.082, 7.658, -13.732], [-7.128, 9.054, -13.706], [-1.088, 0.975, -13.69], [-0.032, 2.466, -13.682], [1.712, 2.806, -13.664], [-2.661, 5.973, -12.508], [-6.11, 8.341, -12.44], [0.651, 3.585, -12.41], [-5.522, 5.496, -11.935], [-2.313, 3.033, -11.866], [-9.067, 7.447, -11.807], [-2.631, 5.626, -10.829], [0.55, 3.84, -10.737], [0.103, 2.697, -9.683], [-1.46, 1.634, -9.639], [-7.61, 9.859, -9.59], [-7.662, 6.262, -9.567], [-5.133, 6.246, -9.547], [-1.307, 5.452, -9.538], [-2.577, 2.636, -9.518], [-3.83, 5.442, -9.505], [-2.582, 6.322, -9.481], [-6.356, 9.156, -9.353], [1.333, 1.977, -9.346], [-6.396, 5.59, -9.268], [-1.277, 4.452, -8.336], [-8.942, 8.116, -8.325], [-2.55, 3.564, -8.314], [-6.383, 8.091, -8.32], [-1.266, 0.869, -8.296], [-5.108, 7.196, -8.292], [-3.819, 4.476, -8.304], [-3.849, 8.098, -8.29], [-5.092, 3.624, -8.287], [-0.001, 3.587, -8.292], [-0.002, 0.008, -8.278], [-7.663, 7.233, -8.284], [-1.269, 5.398, -7.023], [0.002, 2.696, -7.027], [-7.657, 9.933, -7.018], [-2.549, 6.304, -7.022], [-5.111, 6.311, -7.005], [-1.28, 1.796, -7.01], [-2.55, 2.683, -7.014], [-3.818, 5.4, -7.018], [-7.672, 6.327, -7.016], [-6.384, 9.038, -6.98], [1.277, 1.822, -6.971], [-6.389, 5.422, -6.955], [-5.105, 3.605, -5.746], [-2.553, 3.6, -5.744], [-0.0, 3.622, -5.736], [-1.28, 4.504, -5.753], [-6.386, 8.132, -5.745], [-3.829, 4.504, -5.753], [-1.273, 0.903, -5.742], [-5.109, 7.22, -5.721], [-0.002, 0.01, -5.729], [-6.393, 4.506, -5.732], [-8.94, 8.128, -5.743], [-7.662, 7.231, -5.723], [-3.826, 5.414, -4.472], [-0.002, 2.709, -4.476], [-1.278, 5.419, -4.47], [-7.661, 9.943, -4.474], [-1.282, 1.81, -4.46], [-2.555, 6.322, -4.475], [-5.107, 6.314, -4.466], [-7.666, 6.322, -4.468], [-6.387, 9.04, -4.456], [-2.558, 2.708, -4.471], [-6.386, 5.423, -4.457], [1.281, 1.817, -4.459], [-6.387, 8.13, -3.194], [-3.832, 4.517, -3.194], [-6.387, 4.517, -3.194], [-1.278, 4.517, -3.194], [-8.942, 8.13, -3.194], [-1.278, 0.903, -3.194], [-7.665, 7.227, -3.194], [-5.11, 3.613, -3.194], [-5.11, 7.227, -3.194], [-2.555, 3.613, -3.194], [-10.22, 7.227, -3.194], [0.0, 3.613, -3.194], [-7.665, 6.323, -1.916], [-2.555, 6.323, -1.916], [-5.11, 6.323, -1.916], [-2.555, 2.71, -1.916], [-7.665, 9.936, -1.916], [0.0, 2.71, -1.916], [-6.387, 9.033, -1.916], [-3.832, 5.42, -1.916], [-6.387, 5.42, -1.916], [-1.278, 5.42, -1.916], [1.278, 1.807, -1.916], [-1.278, 1.807, -1.916], [-6.387, 8.13, -0.639], [-3.832, 4.517, -0.639], [-6.387, 4.517, -0.639], [-1.278, 4.517, -0.639], [-8.942, 8.13, -0.639], [-1.278, 0.903, -0.639], [-7.665, 7.227, -0.639], [-5.11, 3.613, -0.639], [-5.11, 7.227, -0.639], [-2.555, 3.613, -0.639], [0.0, 0.0, -0.639], [0.0, 3.613, -0.639], [-7.665, 6.323, 0.639], [-2.555, 6.323, 0.639], [-5.11, 6.323, 0.639], [-2.555, 2.71, 0.639], [-7.665, 9.936, 0.639], [0.0, 2.71, 0.639], [-6.387, 9.033, 0.639], [-3.832, 5.42, 0.639], [-6.387, 5.42, 0.639], [-1.278, 5.42, 0.639], [-8.942, 9.033, 0.639], [-1.278, 1.807, 0.639], [-6.387, 8.13, 1.916], [-3.832, 4.517, 1.916], [-6.387, 4.517, 1.916], [-1.278, 4.517, 1.916], [-8.942, 8.13, 1.916], [-1.278, 0.903, 1.916], [-7.665, 7.227, 1.916], [-5.11, 3.613, 1.916], [-5.11, 7.227, 1.916], [-2.555, 3.613, 1.916], [-10.22, 7.227, 1.916], [0.0, 3.613, 1.916], [-7.665, 6.323, 3.194], [-2.555, 6.323, 3.194], [-5.11, 6.323, 3.194], [-2.555, 2.71, 3.194], [-7.665, 9.936, 3.194], [0.0, 2.71, 3.194], [-6.387, 9.033, 3.194], [-3.832, 5.42, 3.194], [-6.387, 5.42, 3.194], [-1.278, 5.42, 3.194], [1.278, 1.807, 3.194], [-1.278, 1.807, 3.194], [-2.552, 3.614, 4.459], [-5.111, 3.619, 4.455], [-5.117, 7.226, 4.463], [-1.279, 0.898, 4.467], [-6.389, 8.13, 4.473], [-8.941, 8.125, 4.472], [0.002, 3.612, 4.46], [-3.83, 4.515, 4.472], [-1.277, 4.514, 4.467], [0.003, -0.004, 4.473], [-6.391, 4.511, 4.476], [-7.663, 7.223, 4.47], [-3.833, 5.432, 5.727], [-1.275, 5.423, 5.723], [-2.557, 2.709, 5.746], [-5.107, 6.322, 5.746], [-1.277, 1.799, 5.73], [-0.003, 2.702, 5.742], [-7.663, 9.927, 5.754], [-2.549, 6.328, 5.745], [1.285, 1.794, 5.745], [-6.385, 5.421, 5.741], [-7.664, 6.31, 5.756], [-6.387, 9.019, 5.751], [-0.003, 3.613, 6.97], [-5.103, 3.631, 6.978], [-2.549, 3.615, 6.979], [-3.82, 4.52, 7.025], [-1.282, 0.893, 7.018], [-1.282, 4.526, 7.019], [-5.115, 7.216, 7.012], [-6.385, 8.103, 7.023], [-10.208, 7.207, 7.022], [-8.941, 8.118, 7.031], [-7.664, 7.207, 7.027], [-6.384, 4.497, 7.036], [-3.826, 5.44, 8.286], [-6.391, 5.392, 8.304], [-1.278, 5.433, 8.288], [-0.023, 2.682, 8.304], [-5.098, 6.292, 8.302], [-1.28, 1.784, 8.302], [1.288, 1.825, 8.297], [-7.653, 9.899, 8.311], [-2.557, 2.678, 8.329], [-6.381, 8.984, 8.327], [-7.666, 6.266, 8.342], [-2.548, 6.319, 8.332], [-0.025, 3.787, 9.278], [-2.528, 3.74, 9.36], [-5.057, 3.796, 9.35], [-8.969, 8.13, 9.484], [-0.005, 0.03, 9.513], [-6.41, 8.055, 9.531], [-7.694, 7.261, 9.549], [1.24, 4.439, 9.549], [-1.284, 4.469, 9.577], [-3.775, 4.448, 9.6], [-5.291, 7.058, 9.648], [-6.289, 4.51, 9.696], [-5.825, 5.652, 10.745], [-9.02, 7.435, 10.832], [-2.664, 5.644, 11.834], [-6.134, 8.455, 11.875], [0.871, 3.699, 11.951], [-5.717, 5.391, 12.422], [-2.265, 2.924, 12.479], [-9.044, 7.784, 12.509], [-4.664, 4.616, 13.688], [-3.851, 7.888, 13.697], [-4.909, 6.396, 13.708], [-3.285, 3.64, 13.735], [-1.237, 2.241, 13.769], [-0.449, 5.493, 13.781], [0.159, 1.285, 13.771], [-1.516, 3.989, 13.784], [-8.304, 8.852, 13.786], [-6.668, 6.073, 13.762], [-7.245, 10.349, 13.802], [-8.041, 7.072, 13.792], [-2.272, 2.948, 15.022], [-9.06, 7.794, 15.011], [-5.644, 5.328, 14.948], [0.695, 3.554, 15.902], [-6.064, 8.352, 15.823], [-2.663, 5.932, 15.813], [-2.263, 2.946, 16.7], [-9.072, 7.784, 16.671], [-5.639, 5.339, 16.633], [-3.268, 3.66, 17.934], [0.137, 1.258, 17.902], [-6.671, 6.075, 17.856], [-1.505, 4.004, 17.934], [-8.316, 8.833, 17.897], [-4.902, 6.418, 17.865], [-0.451, 5.492, 17.932], [-7.263, 10.319, 17.891], [-3.85, 7.906, 17.87], [-1.239, 2.226, 17.925], [-8.051, 7.052, 17.881], [-4.641, 4.638, 17.894], [-2.245, 2.929, 19.167], [-9.067, 7.762, 19.123], [-5.666, 5.374, 19.097], [0.741, 3.52, 20.011], [-6.108, 8.372, 19.898], [-2.666, 5.942, 19.964], [-2.242, 2.918, 20.848], [-9.084, 7.758, 20.794], [-5.66, 5.386, 20.766]]}, "structure_relaxed_in_r2scan": {"lattice_angstrom": [[2.555, 3.613, 0.0], [-10.22, 7.227, 0.0], [-0.414, 2.988, 35.82]], "species": ["B", "B", "B", "B", "B", "B", "B", "B", "B", "B", "B", "B", "B", "B", "B", "La", "La", "La", "B", "B", "N", "B", "N", "N", "N", "B", "N", "B", "N", "B", "B", "B", "N", "N", "B", "N", "N", "B", "N", "N", "B", "B", "B", "B", "B", "N", "N", "N", "N", "B", "N", "B", "N", "B", "B", "B", "B", "B", "B", "N", "N", "N", "N", "B", "B", "N", "N", "B", "B", "N", "B", "N", "B", "N", "N", "N", "B", "N", "B", "B", "N", "N", "N", "N", "N", "N", "B", "B", "B", "B", "B", "B", "N", "N", "N", "N", "N", "N", "B", "B", "B", "B", "B", "B", "N", "N", "N", "N", "N", "N", "B", "B", "B", "B", "B", "B", "N", "N", "N", "N", "N", "N", "B", "B", "B", "B", "B", "B", "N", "N", "N", "N", "N", "N", "B", "B", "B", "B", "B", "B", "N", "N", "N", "N", "N", "N", "B", "B", "B", "B", "B", "B", "B", "B", "B", "N", "N", "N", "B", "N", "N", "B", "N", "B", "B", "B", "N", "N", "B", "N", "N", "N", "B", "B", "N", "B", "B", "B", "B", "N", "N", "N", "B", "N", "B", "N", "B", "N", "B", "B", "B", "N", "N", "B", "B", "N", "N", "B", "N", "N", "B", "B", "B", "N", "B", "N", "B", "N", "N", "N", "B", "N", "B", "B", "La", "La", "La", "B", "B", "B", "B", "B", "B", "B", "B", "B", "B", "B", "B", "B", "B", "B", "B", "B", "B", "La", "La", "La", "B", "B", "B", "B", "B", "B", "B", "B", "B", "B", "B", "B", "B", "B", "B", "B", "B", "B", "La", "La", "La", "B", "B", "B"], "cartesian_positions_angstrom": [[-1.71, 5.321, -13.796], [-3.483, 4.983, -13.794], [-0.357, 4.326, -13.757], [-4.522, 3.499, -13.788], [-7.963, 5.875, -13.755], [-3.754, 6.764, -13.779], [-6.915, 7.351, -13.759], [-5.133, 7.714, -13.758], [-7.188, 9.127, -13.739], [-1.132, 1.048, -13.714], [-0.107, 2.532, -13.709], [1.672, 2.874, -13.724], [-2.712, 6.055, -12.507], [-6.163, 8.418, -12.453], [0.632, 3.621, -12.422], [-5.637, 5.514, -11.975], [-2.34, 3.077, -11.901], [-9.176, 7.583, -11.857], [-2.648, 5.664, -10.847], [0.571, 3.877, -10.759], [0.11, 2.722, -9.687], [-1.462, 1.663, -9.634], [-7.598, 9.899, -9.581], [-7.643, 6.292, -9.57], [-5.121, 6.26, -9.547], [-1.319, 5.47, -9.573], [-2.577, 2.658, -9.53], [-3.812, 5.461, -9.528], [-2.575, 6.361, -9.484], [-6.342, 9.164, -9.419], [1.341, 2.019, -9.343], [-6.385, 5.618, -9.271], [-1.282, 4.48, -8.331], [-8.932, 8.146, -8.321], [-2.55, 3.585, -8.339], [-6.373, 8.118, -8.324], [-1.265, 0.893, -8.292], [-5.096, 7.224, -8.321], [-3.814, 4.503, -8.3], [-3.836, 8.129, -8.287], [-5.087, 3.652, -8.306], [-0.01, 3.613, -8.315], [0.007, 0.03, -8.312], [-7.653, 7.251, -8.327], [-1.27, 5.415, -7.04], [0.012, 2.704, -7.038], [-7.648, 9.951, -7.018], [-2.547, 6.327, -7.017], [-5.103, 6.329, -7.012], [-1.279, 1.809, -7.023], [-2.547, 2.699, -7.014], [-3.812, 5.416, -7.035], [-7.662, 6.345, -7.015], [-6.375, 9.047, -7.01], [1.29, 1.827, -6.994], [-6.381, 5.434, -6.985], [-5.095, 3.613, -5.749], [-2.546, 3.609, -5.749], [0.001, 3.621, -5.756], [-1.269, 4.516, -5.748], [-6.379, 8.139, -5.746], [-3.821, 4.518, -5.748], [-1.272, 0.903, -5.742], [-5.098, 7.231, -5.744], [0.001, 0.012, -5.74], [-6.381, 4.522, -5.739], [-8.936, 8.136, -5.744], [-7.657, 7.24, -5.742], [-3.83, 5.417, -4.471], [0.004, 2.715, -4.48], [-1.276, 5.423, -4.469], [-7.659, 9.942, -4.472], [-1.274, 1.808, -4.467], [-2.556, 6.322, -4.472], [-5.111, 6.326, -4.472], [-7.661, 6.329, -4.472], [-6.382, 9.038, -4.464], [-2.548, 2.705, -4.469], [-6.383, 5.42, -4.463], [1.28, 1.814, -4.464], [-6.387, 8.13, -3.194], [-3.832, 4.517, -3.194], [-6.387, 4.517, -3.194], [-1.278, 4.517, -3.194], [-8.942, 8.13, -3.194], [-1.278, 0.903, -3.194], [-7.665, 7.227, -3.194], [-5.11, 3.613, -3.194], [-5.11, 7.227, -3.194], [-2.555, 3.613, -3.194], [-10.22, 7.227, -3.194], [0.0, 3.613, -3.194], [-7.665, 6.323, -1.916], [-2.555, 6.323, -1.916], [-5.11, 6.323, -1.916], [-2.555, 2.71, -1.916], [-7.665, 9.936, -1.916], [0.0, 2.71, -1.916], [-6.387, 9.033, -1.916], [-3.832, 5.42, -1.916], [-6.387, 5.42, -1.916], [-1.278, 5.42, -1.916], [1.278, 1.807, -1.916], [-1.278, 1.807, -1.916], [-6.387, 8.13, -0.639], [-3.832, 4.517, -0.639], [-6.387, 4.517, -0.639], [-1.278, 4.517, -0.639], [-8.942, 8.13, -0.639], [-1.278, 0.903, -0.639], [-7.665, 7.227, -0.639], [-5.11, 3.613, -0.639], [-5.11, 7.227, -0.639], [-2.555, 3.613, -0.639], [0.0, 0.0, -0.639], [0.0, 3.613, -0.639], [-7.665, 6.323, 0.639], [-2.555, 6.323, 0.639], [-5.11, 6.323, 0.639], [-2.555, 2.71, 0.639], [-7.665, 9.936, 0.639], [0.0, 2.71, 0.639], [-6.387, 9.033, 0.639], [-3.832, 5.42, 0.639], [-6.387, 5.42, 0.639], [-1.278, 5.42, 0.639], [-8.942, 9.033, 0.639], [-1.278, 1.807, 0.639], [-6.387, 8.13, 1.916], [-3.832, 4.517, 1.916], [-6.387, 4.517, 1.916], [-1.278, 4.517, 1.916], [-8.942, 8.13, 1.916], [-1.278, 0.903, 1.916], [-7.665, 7.227, 1.916], [-5.11, 3.613, 1.916], [-5.11, 7.227, 1.916], [-2.555, 3.613, 1.916], [-10.22, 7.227, 1.916], [0.0, 3.613, 1.916], [-7.665, 6.323, 3.194], [-2.555, 6.323, 3.194], [-5.11, 6.323, 3.194], [-2.555, 2.71, 3.194], [-7.665, 9.936, 3.194], [0.0, 2.71, 3.194], [-6.387, 9.033, 3.194], [-3.832, 5.42, 3.194], [-6.387, 5.42, 3.194], [-1.278, 5.42, 3.194], [1.278, 1.807, 3.194], [-1.278, 1.807, 3.194], [-2.551, 3.615, 4.467], [-5.111, 3.616, 4.465], [-5.109, 7.225, 4.468], [-1.277, 0.894, 4.461], [-6.381, 8.123, 4.466], [-8.94, 8.124, 4.469], [0.002, 3.609, 4.465], [-3.831, 4.517, 4.469], [-1.276, 4.521, 4.472], [0.007, -0.007, 4.472], [-6.385, 4.517, 4.475], [-7.66, 7.225, 4.473], [-3.828, 5.425, 5.741], [-1.267, 5.428, 5.744], [-2.542, 2.71, 5.746], [-5.104, 6.312, 5.739], [-1.266, 1.794, 5.739], [0.002, 2.705, 5.737], [-7.66, 9.926, 5.742], [-2.546, 6.324, 5.743], [1.288, 1.793, 5.754], [-6.392, 5.422, 5.754], [-7.667, 6.31, 5.747], [-6.387, 9.015, 5.754], [0.003, 3.618, 6.983], [-5.098, 3.624, 6.998], [-2.549, 3.624, 7.004], [-3.821, 4.529, 7.023], [-1.275, 0.898, 7.012], [-1.277, 4.528, 7.012], [-5.113, 7.217, 7.024], [-6.379, 8.109, 7.021], [-10.202, 7.213, 7.028], [-8.933, 8.119, 7.023], [-7.656, 7.21, 7.039], [-6.377, 4.501, 7.034], [-3.828, 5.446, 8.317], [-6.403, 5.411, 8.313], [-1.259, 5.439, 8.319], [-0.006, 2.706, 8.288], [-5.102, 6.305, 8.298], [-1.261, 1.796, 8.32], [1.296, 1.84, 8.306], [-7.653, 9.921, 8.299], [-2.536, 2.694, 8.317], [-6.388, 9.0, 8.341], [-7.675, 6.281, 8.334], [-2.542, 6.326, 8.323], [0.002, 3.808, 9.272], [-2.512, 3.741, 9.407], [-5.05, 3.817, 9.34], [-8.965, 8.163, 9.483], [0.019, 0.039, 9.528], [-6.406, 8.069, 9.53], [-7.709, 7.274, 9.574], [1.265, 4.451, 9.549], [-1.259, 4.48, 9.563], [-3.77, 4.468, 9.581], [-5.289, 7.078, 9.638], [-6.273, 4.526, 9.689], [-5.809, 5.679, 10.762], [-9.031, 7.459, 10.844], [-2.786, 5.741, 11.863], [-6.156, 8.49, 11.897], [0.762, 3.686, 11.978], [-5.743, 5.412, 12.422], [-2.325, 2.983, 12.473], [-9.094, 7.847, 12.506], [-4.704, 4.665, 13.732], [-3.928, 7.936, 13.712], [-4.952, 6.45, 13.716], [-3.346, 3.687, 13.757], [-1.29, 2.275, 13.777], [-0.518, 5.528, 13.775], [0.088, 1.326, 13.782], [-1.567, 4.048, 13.773], [-8.343, 8.901, 13.788], [-6.733, 6.116, 13.759], [-7.305, 10.385, 13.794], [-8.087, 7.111, 13.793], [-2.32, 2.981, 15.028], [-9.106, 7.836, 15.031], [-5.706, 5.38, 14.979], [0.662, 3.609, 15.847], [-6.123, 8.414, 15.849], [-2.743, 5.999, 15.809], [-2.312, 2.984, 16.686], [-9.12, 7.822, 16.679], [-5.706, 5.393, 16.64], [-3.33, 3.705, 17.924], [0.078, 1.305, 17.924], [-6.73, 6.123, 17.895], [-1.554, 4.054, 17.936], [-8.365, 8.883, 17.922], [-4.952, 6.469, 17.884], [-0.514, 5.531, 17.935], [-7.321, 10.359, 17.914], [-3.911, 7.945, 17.893], [-1.289, 2.268, 17.93], [-8.098, 7.092, 17.914], [-4.69, 4.678, 17.898], [-2.307, 2.978, 19.183], [-9.12, 7.809, 19.162], [-5.712, 5.407, 19.135], [0.657, 3.588, 20.038], [-6.138, 8.418, 19.974], [-2.717, 6.01, 19.968], [-2.3, 2.966, 20.844], [-9.134, 7.798, 20.816], [-5.7, 5.42, 20.786]]}}, {"contact_face": "(110)", "contact_strains_percent": [6.6, 6.6], "area_angstrom2": 27.7, "formula": "B75La5N45", "electron_barrier_eV": 1.82, "hole_barrier_eV": 3.96, "interface_energy_J_per_m2": 4.08, "k_mesh": [6, 4, 1], "largest_force_eV_per_angstrom": 0.245, "relaxation_settled": true, "thickest_mixed_layer_angstrom": 0.0, "contact_atoms": 35, "contact_atoms_over_3.6_angstrom_from_the_semiconductors": 21, "structure_from_the_learned_potential": {"lattice_angstrom": [[2.555, 3.613, 0.0], [-5.11, 3.613, 0.0], [-2.57, -0.007, 33.985]], "species": ["B", "B", "B", "B", "B", "B", "La", "B", "B", "B", "N", "N", "N", "B", "B", "N", "N", "N", "B", "B", "B", "B", "N", "N", "N", "B", "B", "N", "B", "N", "N", "B", "B", "N", "N", "N", "B", "B", "B", "N", "N", "N", "B", "B", "B", "N", "N", "N", "B", "B", "B", "N", "N", "N", "B", "B", "B", "N", "N", "N", "B", "B", "B", "N", "N", "N", "B", "B", "B", "B", "N", "B", "N", "B", "N", "N", "B", "N", "N", "B", "B", "B", "B", "N", "B", "N", "N", "B", "N", "B", "B", "N", "N", "B", "B", "N", "N", "B", "N", "B", "B", "La", "B", "B", "B", "B", "B", "B", "B", "La", "B", "B", "B", "B", "B", "B", "La", "B", "B", "B", "B", "B", "B", "La", "B"], "cartesian_positions_angstrom": [[1.693, 3.25, -12.708], [0.201, 4.25, -12.589], [-2.358, 6.113, -11.62], [-0.851, 5.011, -11.453], [-2.457, 4.562, -10.779], [-3.409, 3.008, -10.709], [-0.132, 1.612, -10.611], [-2.431, 6.253, -9.904], [-1.24, 5.141, -9.739], [2.537, 3.584, -8.356], [-1.232, 4.41, -8.369], [1.276, 4.49, -8.297], [-3.849, 4.456, -8.261], [-2.597, 3.764, -8.103], [0.057, 3.765, -8.051], [-2.552, 2.692, -7.063], [-2.558, 6.274, -7.049], [0.016, 2.679, -7.051], [-1.263, 1.801, -7.05], [-3.824, 5.385, -7.03], [-1.279, 5.442, -6.997], [-5.106, 3.597, -5.751], [-1.274, 4.508, -5.753], [-1.271, 0.902, -5.76], [-3.831, 4.501, -5.739], [0.013, 3.615, -5.718], [-2.558, 3.616, -5.712], [0.004, 2.707, -4.479], [-1.271, 1.802, -4.464], [-2.55, 6.32, -4.478], [-2.552, 2.702, -4.476], [1.285, 1.802, -4.462], [-1.278, 5.421, -4.454], [-1.278, 4.517, -3.194], [-3.832, 4.517, -3.194], [-1.278, 0.903, -3.194], [-2.555, 3.613, -3.194], [-5.11, 3.613, -3.194], [0.0, 3.613, -3.194], [-2.555, 2.71, -1.916], [-2.555, 6.323, -1.916], [0.0, 2.71, -1.916], [-1.278, 5.42, -1.916], [1.278, 1.807, -1.916], [-1.278, 1.807, -1.916], [-1.278, 4.517, -0.639], [-3.832, 4.517, -0.639], [-1.278, 0.903, -0.639], [-2.555, 3.613, -0.639], [0.0, 0.0, -0.639], [0.0, 3.613, -0.639], [-2.555, 2.71, 0.639], [-2.555, 6.323, 0.639], [0.0, 2.71, 0.639], [-1.278, 5.42, 0.639], [-3.832, 5.42, 0.639], [-1.278, 1.807, 0.639], [-1.278, 4.517, 1.916], [-3.832, 4.517, 1.916], [-1.278, 0.903, 1.916], [-2.555, 3.613, 1.916], [-5.11, 3.613, 1.916], [0.0, 3.613, 1.916], [-2.555, 2.71, 3.194], [-2.555, 6.323, 3.194], [0.0, 2.71, 3.194], [-1.278, 5.42, 3.194], [1.278, 1.807, 3.194], [-1.278, 1.807, 3.194], [0.005, -0.001, 4.46], [-1.278, 0.892, 4.468], [-2.56, 3.604, 4.462], [-1.287, 4.509, 4.472], [-0.005, 3.609, 4.462], [-3.83, 4.517, 4.474], [-2.557, 2.694, 5.748], [-1.275, 1.794, 5.734], [-0.006, 2.705, 5.75], [-2.555, 6.318, 5.75], [1.272, 1.812, 5.734], [-1.28, 5.407, 5.743], [-2.549, 3.613, 6.981], [-0.004, 0.004, 6.993], [-1.284, 0.885, 7.012], [-0.003, 3.593, 7.024], [-3.83, 4.509, 7.026], [-1.276, 4.505, 7.032], [1.264, 1.826, 8.263], [-0.01, 2.656, 8.318], [-1.277, 1.77, 8.305], [-1.272, 5.405, 8.317], [-2.55, 2.678, 8.321], [-2.562, 6.292, 8.339], [-2.508, 3.758, 9.327], [-0.053, 0.155, 9.363], [1.246, 4.451, 9.533], [-1.29, 4.483, 9.567], [-0.03, 3.578, 9.624], [-3.795, 4.409, 9.632], [-3.798, 5.142, 11.002], [0.114, 2.636, 11.17], [-0.138, 5.221, 11.882], [1.694, 3.001, 11.971], [0.095, 0.941, 12.041], [-3.413, 5.006, 12.719], [0.189, 2.494, 12.885], [-2.362, 4.245, 13.858], [-0.871, 3.246, 13.974], [-0.907, 4.831, 14.791], [2.3, 3.67, 14.758], [-2.396, 2.703, 14.783], [-0.938, 3.262, 15.689], [-2.409, 4.299, 15.634], [0.15, 2.488, 16.759], [-3.492, 5.062, 16.747], [1.638, 3.024, 17.625], [-0.292, 5.518, 17.628], [0.141, 0.903, 17.626], [-3.492, 5.061, 18.506], [0.148, 2.488, 18.492], [-2.411, 4.296, 19.62], [-0.942, 3.26, 19.563], [-0.91, 4.828, 20.462], [2.296, 3.668, 20.494], [-2.401, 2.701, 20.471]]}, "structure_relaxed_in_r2scan": {"lattice_angstrom": [[2.555, 3.613, 0.0], [-5.11, 3.613, 0.0], [-2.559, -0.01, 34.052]], "species": ["B", "B", "B", "B", "B", "B", "La", "B", "B", "B", "N", "N", "N", "B", "B", "N", "N", "N", "B", "B", "B", "B", "N", "N", "N", "B", "B", "N", "B", "N", "N", "B", "B", "N", "N", "N", "B", "B", "B", "N", "N", "N", "B", "B", "B", "N", "N", "N", "B", "B", "B", "N", "N", "N", "B", "B", "B", "N", "N", "N", "B", "B", "B", "N", "N", "N", "B", "B", "B", "B", "N", "B", "N", "B", "N", "N", "B", "N", "N", "B", "B", "B", "B", "N", "B", "N", "N", "B", "N", "B", "B", "N", "N", "B", "B", "N", "N", "B", "N", "B", "B", "La", "B", "B", "B", "B", "B", "B", "B", "La", "B", "B", "B", "B", "B", "B", "La", "B", "B", "B", "B", "B", "B", "La", "B"], "cartesian_positions_angstrom": [[1.705, 3.275, -12.718], [0.187, 4.286, -12.62], [-2.382, 6.151, -11.595], [-0.84, 5.041, -11.468], [-2.452, 4.585, -10.772], [-3.373, 3.045, -10.695], [-0.349, 1.706, -10.759], [-2.418, 6.308, -9.891], [-1.231, 5.182, -9.716], [2.544, 3.62, -8.373], [-1.226, 4.446, -8.344], [1.268, 4.51, -8.289], [-3.855, 4.498, -8.266], [-2.61, 3.778, -8.159], [0.059, 3.794, -8.04], [-2.559, 2.723, -7.056], [-2.555, 6.302, -7.041], [0.005, 2.706, -7.035], [-1.274, 1.821, -7.06], [-3.826, 5.41, -7.062], [-1.287, 5.464, -7.018], [-5.106, 3.608, -5.765], [-1.272, 4.53, -5.75], [-1.273, 0.912, -5.744], [-3.833, 4.516, -5.741], [0.008, 3.63, -5.724], [-2.559, 3.633, -5.732], [0.005, 2.716, -4.473], [-1.269, 1.808, -4.471], [-2.562, 6.323, -4.473], [-2.55, 2.71, -4.475], [1.277, 1.799, -4.473], [-1.282, 5.431, -4.464], [-1.278, 4.517, -3.194], [-3.832, 4.517, -3.194], [-1.278, 0.903, -3.194], [-2.555, 3.613, -3.194], [-5.11, 3.613, -3.194], [0.0, 3.613, -3.194], [-2.555, 2.71, -1.916], [-2.555, 6.323, -1.916], [0.0, 2.71, -1.916], [-1.278, 5.42, -1.916], [1.278, 1.807, -1.916], [-1.278, 1.807, -1.916], [-1.278, 4.517, -0.639], [-3.832, 4.517, -0.639], [-1.278, 0.903, -0.639], [-2.555, 3.613, -0.639], [0.0, 0.0, -0.639], [0.0, 3.613, -0.639], [-2.555, 2.71, 0.639], [-2.555, 6.323, 0.639], [0.0, 2.71, 0.639], [-1.278, 5.42, 0.639], [-3.832, 5.42, 0.639], [-1.278, 1.807, 0.639], [-1.278, 4.517, 1.916], [-3.832, 4.517, 1.916], [-1.278, 0.903, 1.916], [-2.555, 3.613, 1.916], [-5.11, 3.613, 1.916], [0.0, 3.613, 1.916], [-2.555, 2.71, 3.194], [-2.555, 6.323, 3.194], [0.0, 2.71, 3.194], [-1.278, 5.42, 3.194], [1.278, 1.807, 3.194], [-1.278, 1.807, 3.194], [0.003, 0.006, 4.466], [-1.279, 0.9, 4.467], [-2.552, 3.615, 4.466], [-1.279, 4.521, 4.471], [-0.004, 3.613, 4.472], [-3.827, 4.519, 4.47], [-2.55, 2.716, 5.745], [-1.277, 1.802, 5.745], [-0.002, 2.707, 5.747], [-2.553, 6.326, 5.747], [1.275, 1.815, 5.742], [-1.271, 5.426, 5.746], [-2.545, 3.626, 6.998], [-0.007, 0.017, 7.007], [-1.284, 0.896, 7.005], [-0.003, 3.606, 7.039], [-3.827, 4.523, 7.023], [-1.276, 4.529, 7.018], [1.266, 1.843, 8.29], [-0.003, 2.682, 8.311], [-1.268, 1.784, 8.332], [-1.271, 5.43, 8.338], [-2.543, 2.698, 8.306], [-2.56, 6.327, 8.327], [-2.495, 3.785, 9.312], [-0.052, 0.157, 9.429], [1.257, 4.489, 9.538], [-1.285, 4.5, 9.562], [-0.009, 3.611, 9.646], [-3.779, 4.44, 9.617], [-3.788, 5.174, 10.991], [0.135, 2.688, 11.165], [-0.352, 5.311, 12.032], [1.736, 3.037, 11.97], [0.102, 0.964, 12.047], [-3.397, 5.033, 12.742], [0.171, 2.531, 12.869], [-2.371, 4.277, 13.895], [-0.853, 3.266, 13.992], [-0.889, 4.866, 14.818], [2.274, 3.795, 14.819], [-2.395, 2.712, 14.808], [-0.914, 3.278, 15.722], [-2.394, 4.324, 15.682], [0.173, 2.522, 16.786], [-3.461, 5.087, 16.771], [1.674, 3.06, 17.664], [-0.36, 5.609, 17.663], [0.163, 0.929, 17.663], [-3.461, 5.087, 18.556], [0.173, 2.522, 18.541], [-2.395, 4.323, 19.645], [-0.915, 3.277, 19.604], [-0.89, 4.865, 20.509], [2.273, 3.795, 20.508], [-2.396, 2.711, 20.518]]}}], "notes_on_the_results": {"notes": ["the search could add or remove atoms at the chemical potentials given, as if from a reservoir, and the interface energy includes what that gained; had the two crystals been their only source, with pure elements left over, the same cells would give 4.43 J/m², or less if those elements reacted in turn"]}, "run_times": ["structure search with the learned potential PET-MAD, 2 runs (125 to 262 atoms): 929 to 1,500 s each on 16 vCPUs (AMD EPYC).", "r²SCAN relaxation in our DFT code, 2 runs (125 to 262 atoms): 301 to 2,015 s each on 16 vCPUs (Intel Xeon).", "r²SCAN single point in our DFT code (262 atoms): 756 s on 16 vCPUs (Intel Xeon).", "r²SCAN single point in our DFT code (125 atoms): 50 s on 16 vCPUs (Intel Xeon)."]}